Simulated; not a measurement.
{"formula": "Ba4CaAl5Sn", "space_group": "P-6m2", "property": "Bader charges", "method": {"name": "r²SCAN, with Bader's analysis of the density", "program": "our DFT code", "known_error": "In our tests on over 100 crystals, our DFT code's and VASP's mean charges of an element differed by 0.01 e in the median, and by about 0.3 e at most, in perchlorates, where our DFT code's match a calculation with all the electrons."}, "notes": ["Sites are numbered by element in the order of the structure's list, and are given only where an element's atoms differ by 0.05 e or more.", "A Bader charge is not an oxidation state: in a salt it's usually smaller, and in an alloy it also counts how the atoms share the space.", "Our own script averages the atoms' charges, and gives any maximum of the density on a bond between two like atoms of a non-metal or metalloid to those atoms.", "Electrons between the atoms, as in an electride, count as an atom's unless the density has a maximum there.", "The values leave out spin–orbit coupling."], "structure": {"cell": {"a": 5.954, "c": 11.026}, "sites": [["Ba", "2g", 0, 0, 0.3256], ["Ba", "2h", "1/3", "2/3", 0.1953], ["Ca", "1e", "2/3", "1/3", 0], ["Al", "2i", "2/3", "1/3", 0.3175], ["Al", "3k", 0.4911, 0.5089, 0.5], ["Sn", "1a", 0, 0, 0]], "relaxed_in": "r²SCAN", "starting_structure": "a calculated one from the Open Quantum Materials Database"}, "values": {"mean_charges_e": {"Ba": 1.06, "Ca": 1.33, "Al": -0.66, "Sn": -2.27}, "charges_of_unlike_sites_e": {"Ba1": 1.01, "Ba2": 1.11, "Al1": -0.93, "Al2": -0.49}, "mean_basin_volumes_Å3": {"Ba": 29.8, "Ca": 18.4, "Al": 27.7, "Sn": 62.5}}, "ground_state": {"method": "r²SCAN", "program": "our DFT code", "energy_above_hull_meV_per_atom": 12, "magnetic_order": "none"}, "run_times": {"this_property": ["Our DFT code, r²SCAN single point with Bader charges (11 atoms, 405 k-points): 33 s on 4 vCPUs (AMD EPYC)."]}}